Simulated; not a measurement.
{"formula": "AgInMoO5", "space_group": "C2/c", "property": "relaxed structure and formation energy", "method": {"name": "r²SCAN", "program": "dft", "known_error": "On oxides and halides in our tests, it missed measured formation enthalpies by 0.07 eV per atom and volumes by 1% on average. Its competing phases and elements may have used any of our builds. Put on one zero, their energies agreed within 0.13 meV per atom in nine of ten, but about one magnetic run in fifty ended in another state."}, "notes": ["The hull is built from a list of measured and predicted phases of these elements, in the same method. Most of those were relaxed by a learned potential and then loosely by DFT, which in a few left the potential's cell as it was.", "In our tests the cohesive energies of 22 transition metals missed by 0.4 eV per atom on average, and a compound carries its elements' errors in proportion.", "A label such as O1 counts that element's sites, in the structure's order.", "The formation energy is relative to fcc Ag, tetragonal In, bcc Mo and O₂ molecules.", "Our list of phases has no other structure of this formula, so none was compared.", "r²SCAN puts Cu's and Ag's filled d levels too high, so such a compound's gap is typically 0.8 to 1.5 eV too narrow, and can close."], "caution": "Some of these results are doubtful; see the notes after them.", "values": {"formation_energy_eV_per_atom": -1.605, "energy_above_hull_meV_per_atom": 79, "cohesive_energy_eV_per_atom": 4.74, "band_gap_eV": 1.97, "gap_is_direct": false, "least_direct_gap_eV": 2.09, "density_g_per_cm3": 5.55, "volume_Å3_per_atom": 14.92, "magnetic_order": "none", "dimensions_of_bonding": 3, "is_polar": false, "nearest_neighbours_Å": {"Mo–O": 1.77, "In–O": 2.01, "Ag–O": 2.22}, "neighbours": {"Ag": "7 O (1 at 2.22 and 6 at 2.65 to 2.76 Å)", "In": "6 O (2 at 2.01, 2 at 2.26 and 2 at 2.27 Å, the nearest two 180° apart)", "Mo": "4 O (2 at 1.77 and 2 at 1.78 Å) [MoO₄ tetrahedron]", "O1": "2 In at 2.01 Å (136° apart) and 1 Ag at 2.22 Å", "O2": "1 Mo at 1.77 Å, 1 In at 2.27 Å (Mo–O–In 128°) and 2 Ag at 2.75 and 2.76 Å", "O3": "1 Mo at 1.78 Å, 1 In at 2.26 Å (Mo–O–In 140°) and 1 Ag at 2.65 Å"}, "shortest_distances_of_other_pairs_Å": {"Ag–Mo": 3.23, "Ag–In": 3.51, "In–Mo": 3.64, "In–In": 3.73}, "lowest_mixture_of_other_formulas": [{"formula": "Ag2MoO4", "space_group": "Fd-3m", "share_of_atoms": 0.438, "formation_energy_eV_per_atom": -1.314, "structure_is_from": "the Materials Project"}, {"formula": "In2Mo3O12", "space_group": "P2_1/c", "share_of_atoms": 0.354, "formation_energy_eV_per_atom": -2.044, "structure_is_from": "the Materials Project"}, {"formula": "In2O3", "space_group": "Ia-3", "share_of_atoms": 0.208, "formation_energy_eV_per_atom": -1.851, "structure_is_from": "the Materials Project"}], "energy_above_that_mixture_meV_per_atom": 79}, "structure": {"cell": {"a": 7.357, "b": 9.338, "c": 7.461, "beta": 111.31}, "sites": [["Ag", "4e", 0, 0.3188, 0.25], ["In", "4a", 0, 0, 0], ["Mo", "4e", 0, 0.665, 0.25], ["O", "4e", 0, 0.0813, 0.25], ["O", "8f", 0.1025, 0.2207, 0.6234], ["O", "8f", 0.1816, 0.4436, 0.9167]], "relaxed_in": "r²SCAN", "before_relaxation": {"source": "a calculated one from the Alexandria database", "space_group": "C2/c", "cell": {"a": 8.169, "b": 9.373, "c": 7.721, "beta": 115.02}, "sites": [["Ag", "4e", 0, 0.3081, 0.25], ["In", "4a", 0, 0, 0], ["Mo", "4e", 0, 0.647, 0.25], ["O", "4e", 0, 0.0706, 0.25], ["O", "8f", 0.0379, 0.2382, 0.584], ["O", "8f", 0.1934, 0.4656, 0.876]]}}, "notes_on_the_results": {"notes": ["DFT reaches this structure both by itself and after a learned potential has taken the relaxation's first steps. No distortion of lower symmetry was looked for, except any that an order of spins or orbitals brings, so the crystal may be unstable against one.", "The crystal's relaxation moved far from the starting structure.", "Through its 7 O, Ag shares edges with 2 Ag, 4 In and 1 Mo, and corners with 4 Mo. Through its 6 O, In shares edges with 4 Ag, and corners with 2 In (In–O–In 136°) and 4 Mo. Through its 4 O, Mo shares an edge with 1 Ag, and corners with 4 Ag and 4 In.", "No moments survive from a start with parallel spins.", "The band gap is indirect, from the zone-boundary point k = (0.5, 0.5, −0.5) to the zone-boundary point k = (0, 1, 0). The least direct gap lies at the zone-boundary point k = (0, 1, 0). Here k is in the reciprocal axes of the conventional cell."]}, "run_times": {"relaxation_and_ground_state": ["The learned potential PET-MAD, first guess at the structure, which DFT may not use (16 atoms): 16 s on 4 vCPUs (AMD EPYC).", "r²SCAN single point, 2 runs (16 atoms, spin-polarised): 17 s (45 k-points) and 17 s (36 k-points) on 4 vCPUs (AMD EPYC).", "r²SCAN single point (16 atoms, 175 k-points): 8 s on 16 vCPUs (AMD EPYC).", "r²SCAN relaxation, 2 runs (16 atoms): 8 s (45 k-points, 6 steps) and 10 s (30 k-points, 8 steps) on 16 vCPUs (AMD EPYC).", "r²SCAN relaxation (16 atoms, 30 k-points, 2 steps): 9 s on 4 vCPUs (AMD EPYC).", "r²SCAN single point with band energies (16 atoms, 45 k-points, bands at 108 k-points): 12 s on 16 vCPUs (AMD EPYC).", "r²SCAN single point with band energies, 2 runs (16 atoms, 45 k-points): 15 s (bands at 37 k-points) and 16 s (bands at 44 k-points) on 4 vCPUs (AMD EPYC).", "Together these used 16 vCPU-minutes."]}}